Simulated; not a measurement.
{"film": "amorphous In–Ga–Zn oxide (In:Ga:Zn = 2:1:2)", "defect": "an oxygen vacancy", "method": "Plane-wave PAW DFT in VASP 6.6.1, with the potentials In_d, Ga_d_GW, Zn, O and H, at 450 eV, in a periodic amorphous cell of about 72 metal atoms, made self-consistent at the one k-point (¼, ¼, ¼). Each run begins with a rough one in PBEsol, which in a charged cell gives a BRMIX warning, as it starts from neutral atoms. Every run is a single point at a structure that r²SCAN relaxed in our DFT code, in a cell that a learned potential had quenched. A defect's structure is a minimum from a search about one site. It needn't be the lowest there, nor its charge the stable one. The cell has one defect for about 100 O, and a uniform background cancels any charge. Its O are matched to the perfect film's by the least movement, which also names any vacant site, and a distance from the defect is from the nearest of that site and its H. r²SCAN and LAK are meta-GGAs, and HSE06 is a screened hybrid. A hyperfine coupling, as ESR or ENDOR sees it, is between the cell's one unpaired electron and a nucleus, with the atoms at rest, scalar relativity and no spin–orbit coupling. It has an isotropic (Fermi contact) part and a dipolar one, and its principal values include both. The core's polarisation is included for O, and left out for the metals. The nuclear g-factors are 5.586 for ¹H, −0.758 for ¹⁷O, 1.231 for ¹¹⁵In, 1.344 for ⁶⁹Ga and 0.350 for ⁶⁷Zn, from PySCF's table. An atom's spin is that within its own sphere, so the atoms' spins add up to less than one, and H's small sphere holds only about 37% of a neutral H atom's. The spread is the share of the atoms over which the spin lies, by the participation ratio of their spins' sizes. The pattern's standard deviation is that in field of all the ESR lines together, resolved splittings included, from the couplings of all the cell's In, Ga and H, taken as those isotopes, over all directions, at a g of 2 and in a much greater field. It isn't one line's width, and where one nucleus gives most of it, ESR may see separate lines. In, Ga and Zn count as bonded to O within 2.65, 2.35 and 2.5 Å, and to H within 2.45, 2.2 and 2.25, and H to O within 1.3.", "film's_making": "The film is modelled by 7 cubic, periodic and stoichiometric cells of 161 atoms, with no surface and no hydrogen of their own. A learned potential cooled each from a melt, at 10 K/ps from 1,900 to 700 K, at no pressure. 1 more of this film's cells was dropped for beginning to crystallise. r²SCAN relaxed the cells to zero pressure, though a cube keeps a shear stress of about 1 GPa, and aged them: it put a vacancy (neutral, and +2) or a proton at each O, or a hydride beside each metal atom, relaxed, undid that and relaxed again, and kept any form that was over 0.04 eV lower with no O–O or metal–metal bond. A wider search can still find lower ones. A sputtered or ALD film isn't made so, and its structure may differ.", "known_errors": "Such a form is almost never the stable one, and many sites have none. Of about 2,100, 99% lay over the mean of the two neighbouring charges in HSE06, and a neutral H atom by 1.7 to 3.2 eV. In eight small radicals in r²SCAN, each element's largest principal values were on average within 3% of those of PySCF with all electrons. In another, whose spin lies in a p orbital of O, r²SCAN's isotropic part there was 50% too large, and HSE06's 4%. At a Zn with spin in its d shell, the core's term that is left out can exceed the isotropic coupling. In six defects' cells in r²SCAN, four k-points moved the largest isotropic coupling by at most 3%, though in three the gap closed, so a larger cell, which wasn't tried, might not hold the electron so. LAK's and HSE06's values are at r²SCAN's structure, and would differ at their own. No second code has repeated a film.", "lab_check": "Against the largest principal values at ten nuclei, of interstitial Zn in ZnSe, H in CaF₂, muonium in MgO and the radicals ZnH, GaO and InO, HSE06's median miss was 5%, with eight within 30%, which passes our bars of 15% and three quarters. r²SCAN's was 5%, and LAK's 6%. But the only Ga and In among them, in GaO and InO, were 46 and 68% too small in HSE06, 30 and 44% in r²SCAN, and 10 and 12% in LAK. We found no measured coupling of a vacancy, or in a film.", "series": "Hyperfine couplings: oxygen vacancies in amorphous In–Ga–Zn oxide (In:Ga:Zn = 2:1:2)", "cell": {"name": "cell 7, site 113", "atoms_with_no_defect": "In28 Ga14 Zn28 O91", "side_Å": 12.69, "film's_density_g/cm³": 6.03}, "charge": "+1", "metals_about_the_vacant_site_in_the_perfect_film": "InGaZn", "atoms_within_4_Å_of_the_defect_or_described_below,_by_their_numbers_in_this_cell,_xyz_in_Å": "the vacant site: 0.00 0.00 0.00; Ga 41: 1.71 0.76 0.13; Zn 66: -0.61 1.34 -1.50; Zn 44: 0.42 -1.02 2.40; O 136: -1.59 -0.95 1.93; O 124: -2.38 0.92 -0.94; O 116: 2.12 -0.14 1.71; In 21: -1.50 -2.51 0.40; O 119: 2.64 0.20 -1.38; O 95: -0.01 0.50 -3.08; O 115: -0.12 -3.05 -1.20; O 113: 2.36 2.34 0.84; O 91: 0.16 -2.92 1.90; O 123: -1.79 2.91 1.15; Ga 36: -3.11 1.90 0.38; O 93: -3.23 -1.86 -0.65; Zn 67: 1.87 -2.90 -1.58; O 86: -0.83 3.29 -1.78; In 12: 1.97 0.79 -3.27; In 10: 4.72 -0.08 -1.47; In 20: -1.16 0.21 -4.80", "electrons": "one more than O²⁻, OH⁻, H⁻ and H₂ need", "energy_over_the_mean_of_the_two_neighbouring_charges'_forms_in_HSE06_in_dft,_which_is_positive_if_this_form_is_never_the_stable_one_eV": 0.6, "spin's_spread": {"r²SCAN": 0.044, "LAK": 0.045, "HSE06": 0.036}, "atom_with_the_most_spin_in_its_sphere": {"r²SCAN": "Ga 41", "LAK": "Ga 41", "HSE06": "Ga 41"}, "nuclei,_which_are_any_H_and_the_atoms_with_the_most_spin_or_contact_density": [{"nucleus": "⁶⁹Ga of atom 41", "neighbours": "O at 1.85, 1.85 and 1.87 Å; nearest metal Zn at 2.89 Å", "from_the_defect_Å": 1.87, "in_the_perfect_film": "O at 1.83, 1.86, 1.87 and 1.88 Å; nearest metal Zn at 2.98 Å", "moved_from_there_Å": 0.29, "spin_in_s,_p_and_d": {"r²SCAN": "0.083 0.106 0.009", "LAK": "0.085 0.102 0.008", "HSE06": "0.089 0.111 0.011"}, "isotropic_coupling_MHz": {"r²SCAN": 1576, "LAK": 1631, "HSE06": 1661}, "principal_values_MHz": {"r²SCAN": [1504, 1508, 1715], "LAK": [1557, 1560, 1777], "HSE06": [1585, 1590, 1807]}}, {"nucleus": "⁶⁷Zn of atom 66", "neighbours": "O at 1.89, 1.90 and 1.97 Å; nearest metal Ga at 2.89 Å", "from_the_defect_Å": 2.1, "in_the_perfect_film": "O at 1.92, 1.93, 1.98 and 2.05 Å; nearest metal Ga at 3.06 Å", "moved_from_there_Å": 0.19, "spin_in_s,_p_and_d": {"r²SCAN": "0.023 0.041 0.015", "LAK": "0.023 0.041 0.016", "HSE06": "0.026 0.043 0.012"}, "isotropic_coupling_MHz": {"r²SCAN": 102, "LAK": 94, "HSE06": 108}, "principal_values_MHz": {"r²SCAN": [91, 95, 120], "LAK": [83, 87, 113], "HSE06": [97, 100, 125]}}, {"nucleus": "¹⁷O of atom 119", "neighbours_(and_how_many_O_each_metal_has)": "Ga at 1.85 Å (3 O), In at 2.09 Å (4 O), In at 2.10 Å (6 O)", "from_the_defect_Å": 2.98, "in_the_perfect_film": "Ga at 1.86 Å (4 O), In at 2.09 Å (4 O), In at 2.10 Å (6 O)", "moved_from_there_Å": 0.09, "spin_in_s,_p_and_d": {"r²SCAN": "0.007 0.056 0.000", "LAK": "0.007 0.059 0.000", "HSE06": "0.007 0.054 0.000"}, "isotropic_coupling_MHz": {"r²SCAN": -61.1, "LAK": -63.3, "HSE06": -63.2}, "principal_values_MHz": {"r²SCAN": [-49.4, -50.2, -83.7], "LAK": [-52.3, -52.6, -85.1], "HSE06": [-51.5, -52.5, -85.6]}}, {"nucleus": "¹⁷O of atom 113", "neighbours_(and_how_many_O_each_metal_has)": "Ga at 1.85 Å (3 O), Ga at 1.88 Å (5 O), Zn at 2.11 Å (4 O), Zn at 2.14 Å (5 O)", "from_the_defect_Å": 3.43, "in_the_perfect_film": "Ga at 1.88 Å (4 O), Ga at 1.89 Å (5 O), Zn at 2.13 Å (4 O), Zn at 2.20 Å (5 O)", "moved_from_there_Å": 0.18, "spin_in_s,_p_and_d": {"r²SCAN": "0.004 0.054 0.000", "LAK": "0.004 0.058 0.000", "HSE06": "0.004 0.050 0.000"}, "isotropic_coupling_MHz": {"r²SCAN": -31.2, "LAK": -34.5, "HSE06": -31.6}, "principal_values_MHz": {"r²SCAN": [-20.0, -20.1, -53.7], "LAK": [-23.1, -23.5, -56.9], "HSE06": [-21.0, -21.2, -52.4]}}, {"nucleus": "¹¹⁵In of atom 10", "neighbours": "O at 2.10, 2.12, 2.13, 2.20, 2.21 and 2.60 Å; nearest metal Ga at 2.92 Å", "from_the_defect_Å": 4.95, "in_the_perfect_film": "O at 2.10, 2.12, 2.15, 2.21, 2.24 and 2.50 Å; nearest metal Ga at 2.91 Å", "moved_from_there_Å": 0.08, "spin_in_s,_p_and_d": {"r²SCAN": "0.004 0.005 0.002", "LAK": "0.003 0.005 0.002", "HSE06": "0.004 0.005 0.002"}, "isotropic_coupling_MHz": {"r²SCAN": 104, "LAK": 96, "HSE06": 99}, "principal_values_MHz": {"r²SCAN": [97, 97, 117], "LAK": [89, 89, 109], "HSE06": [93, 93, 112]}}, {"nucleus": "¹¹⁵In of atom 20", "neighbours": "O at 2.09, 2.14, 2.17, 2.18, 2.29 and 2.29 Å; nearest metal Ga at 3.10 Å", "from_the_defect_Å": 4.94, "in_the_perfect_film": "O at 2.07, 2.14, 2.18, 2.18, 2.25 and 2.28 Å; nearest metal Ga at 3.09 Å", "moved_from_there_Å": 0.05, "spin_in_s,_p_and_d": {"r²SCAN": "0.003 0.002 0.001", "LAK": "0.003 0.003 0.001", "HSE06": "0.003 0.002 0.001"}, "isotropic_coupling_MHz": {"r²SCAN": 75.2, "LAK": 69.7, "HSE06": 68.6}, "principal_values_MHz": {"r²SCAN": [71.9, 72.2, 81.5], "LAK": [66.2, 66.5, 76.2], "HSE06": [65.5, 65.8, 74.6]}}], "ESR_pattern's_standard_deviation_mT": {"whole": {"r²SCAN": 64.6, "LAK": 66.6, "HSE06": 67.7}, "without_the_nucleus_that_adds_most": {"r²SCAN": 13.9, "LAK": 13.0, "HSE06": 13.0}}, "run_times": ["r²SCAN single point with spin, and hyperfine couplings, in VASP (160 atoms): 2,276 s on 16 vCPUs (AMD EPYC).", "LAK single point with spin, and hyperfine couplings, in VASP (160 atoms): 4,010 s on 16 vCPUs (AMD EPYC).", "HSE06 single point with spin, and hyperfine couplings, in VASP (160 atoms): 3,485 s on 32 vCPUs (Intel Xeon)."]}